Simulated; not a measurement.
{"property": "migration barrier of a dopant or an impurity", "host": "ZnS", "host_structure": "zinc-blende", "guest": "Cl", "defect": "interstitial Cl", "charge": -1, "unpaired_electrons": 0, "choice_of_charge": "A rough first look in r²SCAN tried the charges +1 and −1. This one was taken as the lowest of those over part of the gap. It needn't be the stable one at a given Fermi level.", "definition": "The highest point of the lowest path that was found on which the guest can travel without end in at least one direction, counted from the defect's lowest form (a form is a relaxed local minimum), at a fixed charge and spin. As for diffusion in equilibrium, the path needn't pass through that form, though a guest that starts there has to get out of it first. The guest may take a host atom's site while that atom stays beside it (within 3.3 Å for the lowest form, unless the path has a lower one, and about 4.7 Å on the way, or 0.3 Å more in the larger cell). It leaves out the energy to form the defect, and any trapping at others.", "method": "Plane-wave PAW DFT in our DFT code, on the host's r²SCAN lattice, with the supercell fixed and all atoms free. Forms were relaxed from many starts and joined by climbing-image elastic bands, in r²SCAN at 420 eV, in 64 sites with 2×2×2 k-points. The search then went on from its low forms and hops in 216 sites with one mean-value k-point. In all it took 76 relaxations and 33 bands in r²SCAN. r²SCAN's barrier is from single points on the deciding structures, at 520 eV with 2×2×2 k-points. HSE06's adds to each of those the change from r²SCAN to HSE06 in the 64-site cell, where both relaxed the forms and the bands. HSE06 had no search of its own. The barrier has no spin polarisation. Single points at 420 eV, with the searches' k-points, then tested the lowest form and the highest saddle against r²SCAN's triplet and, if that lay under 2.5 eV above, against a start with opposite spins. Warnings about magnetism can come from those. A charged cell has a uniform background, and no correction, which would nearly cancel in a barrier. There is no zero-point, thermal, spin–orbit or added dispersion term.", "known_errors": "Against measured barriers of interstitials, r²SCAN missed 13 in covalent semiconductors, mostly silicon, by 0.11 eV on average (at worst 0.75 too low); 5 of H, Li and He in TiO₂, SnO₂ and In₂O₃ by 0.42 eV on average (at worst 1.15 too low); and 10 loosely measured ones, most in nitrides, by 0.43 eV on average (at worst 1.15 too low). HSE06 did about as well. None was of a halogen or in HfO₂, ZrO₂ or Al₂O₃, and a measured barrier can include trapping or be along a harder direction. The search can miss a lower form or path. A second one, with other random starts and twice the effort, moved 3 of 97 barriers by over 0.1 eV. VASP, on the same structures, came within 0.02 eV of 18 r²SCAN barriers of closed-shell defects in hosts with a gap, on average, and 0.11 at worst.", "migration_barrier_eV": {"r2SCAN": 0.44, "HSE06": 0.41}, "r2SCAN_barrier_is_for_travel": "in all three dimensions", "directions": {"about": "These are r²SCAN's as relaxed, and those by extent count from form A. Directions and planes are in the conventional cell, and stand for their equivalents, which together may span more dimensions than one path does. All but the lowest had a lighter search, and so are upper bounds.", "r2SCAN_barriers_by_extent_of_travel_eV": {"in all three dimensions": 0.44}}, "path": {"about": "Structures and energies here are r²SCAN's as relaxed, before the final single points, and energies count from form A. A letter stands for all of a form's copies by symmetry, and a hop may be taken either way. Up to five of the lowest forms are listed, with those on the path. Other atoms than those named may lie well off their sites.", "forms": {"A": {"r2SCAN_energy_eV": 0.0, "is": "Cl between the sites. Nearest to the guest are 4 Zn at 2.36 Å and 6 S at 2.94 Å."}, "B": {"r2SCAN_energy_eV": 0.36, "is": "Cl 1.0 Å from a site of S, with a displaced S atom 2.9 Å from it. Nearest to the guest are 2 Zn at 2.27 to 2.28 Å."}}, "hops": [{"hop": 1, "between": ["A", "A"], "largest_moves": "Cl by 3.8 Å", "r2SCAN_energies_along_it_eV": [0.0, 0.15, 0.3, 0.44, 0.35, 0.21, 0.13, 0.0], "is_the_highest": true}], "a_sequence_of_hops_that_repeats": [1], "at_the_highest_saddle": "Nearest to the guest are 1 Zn at 2.16 Å."}, "r2SCAN_as_relaxed_by_sites_in_the_supercell_eV": {"64": 0.66, "216": 0.44, "64, for the larger cell's form and saddle": 0.66}, "structures": {"about": "The cells are the host's r²SCAN ones. The atoms are those within 4.5 Å of the guest, in Å from it, as r²SCAN relaxed them. The saddle needn't lie beside the lowest form.", "space_group": "F-43m (216)", "conventional_cell_ang": [[5.389, 0.0, 0.0], [0.0, 5.389, 0.0], [0.0, 0.0, 5.389]], "supercell_ang": [[0.0, -16.167, 0.0], [-16.167, 0.0, 0.0], [0.0, 0.0, -16.167]], "lowest_form": ["Cl 0.00 0.00 0.00", "Zn -1.36 1.36 -1.36", "Zn -1.36 -1.36 1.36", "Zn 1.36 -1.36 -1.36", "Zn 1.36 1.36 1.36", "S 0.00 0.00 -2.94", "S 0.00 -2.94 0.00", "S 2.94 0.00 0.00", "S 0.00 2.94 0.00", "S -2.94 0.00 0.00", "S 0.00 0.00 2.94"], "highest_saddle": ["Cl 0.00 0.00 0.00", "Zn -1.54 1.08 1.07", "S 1.10 -1.79 -1.80", "Zn 1.65 0.39 -2.20", "Zn 1.65 -2.20 0.39", "S 0.19 2.18 2.18", "S -2.60 -0.74 2.04", "S -2.60 2.04 -0.74", "Zn -1.03 -2.30 -2.30", "S 2.89 -0.80 1.87", "S 2.89 1.87 -0.80", "Zn 1.54 0.58 3.21", "Zn 1.54 3.21 0.58", "S 0.25 -3.43 1.85", "S 0.25 1.85 -3.43", "Zn -1.10 -2.10 3.21", "Zn -1.10 3.21 -2.10", "S -2.44 -3.45 -0.81", "S -2.44 -0.81 -3.45", "Zn 4.25 0.54 0.54", "Zn -3.78 -2.10 0.55", "Zn -3.78 0.55 -2.10"]}, "warnings_in_any_run_including_those_set_aside": {"cutoff_below_recommended": "The cutoff of 420 eV is below the recommended 500 eV.", "neb_end_point": "The last end point is at least 0.413 eV higher than another geometry on the same side of the energy maximum, so the barrier from this end point is underestimated.", "lost_moment": "An atom or the cell lost its initial magnetic moment."}, "run_times": ["a first look at one charge, with several r²SCAN relaxations side by side, in our DFT code (65 atoms): 512 s on 16 vCPUs (AMD EPYC).", "a stretch of the search, which is many r²SCAN relaxations and elastic bands, in our DFT code, 4 runs (65 to 217 atoms): 933 to 7,298 s each on 16 vCPUs (AMD EPYC).", "r²SCAN single point, in our DFT code, 2 runs (65 atoms): 28 to 49 s each on 16 vCPUs (AMD EPYC).", "r²SCAN single point, at the higher cutoff and on the finer mesh, in our DFT code, 2 runs (217 atoms): 292 to 337 s each on 16 vCPUs (AMD EPYC).", "relaxations in r²SCAN and then in HSE06, in our DFT code (65 atoms): 148 s on 16 vCPUs (AMD EPYC).", "elastic bands in r²SCAN and then in HSE06, with their ends' relaxations, in our DFT code (65 atoms): 948 s on 16 vCPUs (AMD EPYC).", "HSE06 single point, in our DFT code (65 atoms): 147 s on 16 vCPUs (AMD EPYC).", "r²SCAN single points that test a closed shell against spin-polarised states, in our DFT code, 3 runs (65 to 217 atoms): 103 to 514 s each on 16 vCPUs (AMD EPYC)."]}